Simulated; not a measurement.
{"formula": "V3GeC", "space_group": "Cmcm", "property": "vacancy", "of": {"defect": "Ge vacancy", "charge": 0}, "method": {"name": "r²SCAN supercell, relaxed in a fixed cell", "program": "dft", "known_error": "In 25 pure metals the vacancy's energy was 0.3 eV from the measured one on average and up to 1.1 eV off; no alloy or metallic compound was checked, and of magnetic compounds only two oxides, whose O vacancies were 0.3 and 0.9 eV too high."}, "notes": ["It is in a supercell of 80 atoms that repeats every 9.9 Å.", "In the compound the chemical potential of Ge is at most its element's, and wherever it is lower, the vacancy costs less by as much."], "structure": {"cell": {"a": 3.058, "b": 9.949, "c": 7.819}, "sites": [["V", "4c", 0, 0.0413, 0.25], ["V", "8f", 0, 0.3702, 0.0484], ["Ge", "4c", 0, 0.7438, 0.25], ["C", "4a", 0, 0, 0]], "relaxed_in": "r²SCAN", "starting_structure": "a calculated one from the Materials Project"}, "values": {"formation_energy_with_its_atom_put_in_its_element_eV": 2.69, "the_same_with_no_atom_moved_eV": 2.96, "element_as": "Ge (space group Fd-3m)", "change_of_net_moment_muB": 0.0}, "ground_state": {"method": "r²SCAN", "program": "dft", "energy_above_hull_meV_per_atom": 0, "magnetic_order": "none"}, "notes_on_the_results": {"notes": ["Relaxing moves the nearest atoms: 9 V by between 0.04 Å inwards and 0.07 Å outwards.", "A learned potential (PET-OMat) gave DFT its first guess, and found no other low minimum by pushing the atoms around this vacancy."]}, "run_times": {"this_property": ["The learned potential PET-OMat, relaxations of a supercell with a vacancy (79 atoms, 1 defect position): 62 s on 16 vCPUs (AMD EPYC).", "r²SCAN relaxation in a fixed cell, 2 runs (3×3×3 k-mesh, 5 steps): 83 s (79 atoms) and 85 s (80 atoms) on 16 vCPUs (Intel Xeon).", "r²SCAN single point, 4 runs (79 atoms): from 38 s (3×3×3 k-mesh) to 4.1 min (150 k-points) on 16 vCPUs, summing to 10 min.", "r²SCAN single point (10 atoms, 1,200 k-points): 4 s on one H100 GPU.", "r²SCAN single point (10 atoms, 216 k-points): 31 s on 4 vCPUs (Intel Xeon Platinum 8488C).", "Together these used 3.7 vCPU-hours and 4 s of an H100.", "Its runs, timed or not, include those on the perfect crystal, but not any shared ones behind its element's energy."]}}